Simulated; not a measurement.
{"formula": "FeNi9Sb2", "space_group": "P4/mmm", "property": "relaxed structure and formation energy", "method": {"name": "r²SCAN", "program": "dft", "known_error": "On magnetic metals in our tests, it missed measured formation enthalpies by 0.08 eV per atom and volumes by 2% on average. Its competing phases and elements may have used any of our builds. Put on one zero, their energies agreed within 0.13 meV per atom in nine of ten, but about one magnetic run in fifty ended in another state."}, "notes": ["A learned potential took the relaxation's first steps, and DFT finished it. No distortion of lower symmetry was looked for, except any that an order of spins or orbitals brings, so the crystal may be unstable against one.", "The values with spin–orbit coupling rest on a further run, with no atom moved and the spins started along c. All the others leave it out.", "The hull is built from a list of measured and predicted phases of these elements, in the same method. Most of those were relaxed by a learned potential and then loosely by DFT, which in a few left the potential's cell as it was.", "In our tests the cohesive energies of 22 transition metals missed by 0.4 eV per atom on average, and a compound carries its elements' errors in proportion.", "The states at the Fermi level are averaged over about 0.1 eV.", "A label such as Ni1 counts that element's sites, in the structure's order.", "Our list of phases has no other structure of this formula, so none was compared.", "r²SCAN puts the magnetic metals Cr, Fe and Co too low in energy beside many of their compounds, so one that has been made can seem unstable, most of all where that element is among its competing phases. In our tests, the formation energies of CoSb, Co₂P, Zr₂Co, HfCo₂, FeGe, FeSi and Cr₃Si lay about 0.1 to 0.2 eV per atom above measured ones, but those of Pt's alloys with Cr or Fe (CrPt₃, FePt, FePt₃ and Fe₃Pt) lay about as far below.", "r²SCAN can give a metal moments that are too large, or that the real one lacks, and can choose the wrong order."], "caution": "Some of these results are doubtful; see the notes after them.", "structure": {"cell": {"a": 3.652, "c": 10.813}, "sites": [["Fe", "1a", 0, 0, 0], ["Ni", "1c", 0.5, 0.5, 0], ["Ni", "2e", 0, 0.5, 0.5], ["Ni", "2h", 0.5, 0.5, 0.33], ["Ni", "4i", 0, 0.5, 0.1537], ["Sb", "2g", 0, 0, 0.3268]], "relaxed_in": "r²SCAN", "before_relaxation": {"source": "a calculated one from the Alexandria database", "space_group": "P4/mmm", "cell": {"a": 3.687, "c": 10.926}, "sites": [["Fe", "1a", 0, 0, 0], ["Ni", "1c", 0.5, 0.5, 0], ["Ni", "2e", 0, 0.5, 0.5], ["Ni", "2h", 0.5, 0.5, 0.3306], ["Ni", "4i", 0, 0.5, 0.1538], ["Sb", "2g", 0, 0, 0.3253]]}}, "values": {"formation_energy_eV_per_atom": -0.089, "energy_above_hull_meV_per_atom": 41, "cohesive_energy_eV_per_atom": 4.39, "band_gap_eV": 0.0, "states_at_fermi_level_per_eV_per_atom": 0.79, "unenhanced_sommerfeld_coefficient_mJ_per_K2_per_mol_of_atoms": 1.87, "density_g_per_cm3": 9.53, "volume_Å3_per_atom": 12.02, "magnetic_order": "antiferromagnetic", "kind_of_order_is_decided_in_this_method": false, "net_moment_μB_per_formula_unit": 0.0, "formation_energy_with_spin_orbit_eV_per_atom": -0.087, "band_gap_with_spin_orbit_eV": 0.0, "states_at_fermi_level_with_spin_orbit_per_eV_per_atom": 0.79, "dimensions_of_bonding": 3, "is_polar": false, "nearest_neighbours_Å": {"Fe–Ni": 2.47, "Ni–Ni": 2.47, "Ni–Sb": 2.58}, "neighbours": {"Fe": "12 Ni (8 at 2.47 and 4 at 2.58 Å) [cuboctahedron]", "Ni1": "8 Ni at 2.47 Å and 4 Fe at 2.58 Å [cuboctahedron]", "Ni2": "8 Ni (4 at 2.58 and 4 at 2.59 Å) and 4 Sb at 2.62 Å [cuboctahedron]", "Ni3": "4 Sb at 2.58 Å and 8 Ni (4 at 2.59 and 4 at 2.64 Å) [cuboctahedron]", "Ni4": "2 Fe at 2.47 Å, 8 Ni (2 at 2.47, 4 at 2.58 and 2 at 2.64 Å) and 2 Sb at 2.61 Å [cuboctahedron]", "Sb": "12 Ni (4 at 2.58, 4 at 2.61 and 4 at 2.62 Å) [cuboctahedron]"}, "shortest_distances_of_other_pairs_Å": {"Fe–Sb": 3.53, "Fe–Fe": 3.65, "Sb–Sb": 3.65}, "lowest_mixture_of_other_formulas": [{"formula": "FeNi8", "space_group": "I4/mmm", "share_of_atoms": 0.6, "formation_energy_eV_per_atom": -0.06, "structure_is_from": "Alexandria"}, {"formula": "NiSb", "space_group": "P6_3/mmc", "share_of_atoms": 0.333, "formation_energy_eV_per_atom": -0.255, "structure_is_from": "the Materials Project"}, {"formula": "FeNi3", "space_group": "Pm-3m", "share_of_atoms": 0.067, "formation_energy_eV_per_atom": -0.13, "structure_is_from": "the Materials Project"}], "energy_above_that_mixture_meV_per_atom": 41}, "notes_on_the_results": {"notes": ["The formation energy is relative to ferromagnetic bcc Fe, ferromagnetic fcc Ni and rhombohedral Sb.", "The relaxed crystal is itself among the listed phases, one from Alexandria.", "The magnetic order is undecided, since the lowest states are too close to rank with confidence."]}, "run_times": {"relaxation_and_ground_state": ["The learned potential PET-OMat, first guess at the structure, which DFT may not use (12 atoms): 8 s on 4 vCPUs (AMD EPYC).", "r²SCAN single point, 6 runs (12 atoms): from 19 s (324 k-points, light settings) to 38 s (324 k-points, spin-polarised, light settings) on 4 vCPUs (Intel Xeon), summing to 2.9 min.", "r²SCAN single point, 9 runs (spin-polarised): from 12 s (24 atoms, 192 k-points, light settings) to 77 s (24 atoms, 200 k-points, light settings) on 16 vCPUs, summing to 5.3 min.", "r²SCAN relaxation (12 atoms, 256 k-points, spin-polarised, 5 steps): 38 s on 16 vCPUs (Intel Xeon).", "r²SCAN single point with band energies (24 atoms, 392 k-points, bands at 96 k-points, spin-polarised): 62 s on 16 vCPUs (AMD EPYC).", "r²SCAN single point with density of states (24 atoms, 98 k-points, 784-point k-mesh for the density of states, spin-polarised): 38 s on 16 vCPUs (AMD EPYC).", "r²SCAN+SOC single point with density of states (24 atoms, 98 k-points, 784-point k-mesh for the density of states): 7.9 min on 16 vCPUs (Intel Xeon).", "Together these used 4.3 vCPU-hours."]}}